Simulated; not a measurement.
{"formula": "NiPdF6", "space_group": "R-3", "property": "phonon spectrum", "method": {"name": "harmonic phonons by finite displacements in r²SCAN+U", "program": "The DFT code for the forces and phonopy 4.13 for the interpolation, with our own scripts for the force constants and sums", "known_error": "In our tests of r²SCAN on magnetic insulators, mostly with a U, the highest optical frequency at Γ, without any longitudinal shift, was typically 1% from the measured one and at worst 35% (17 crystals), and the entropy, which lacks the spins' part, up to 22% too low (4)."}, "notes": ["The force constants are from frozen waves at 4 distinct wavevectors, on a superlattice that is at least 9 Å across.", "The LO–TO splitting is from Born charges and ε∞ found by perturbation theory with PBEsol+U, on the crystal as relaxed in PBEsol+U, with a U of 6.2 eV on Ni, so the longitudinal modes and the highest frequency are less sure than the rest.", "The optical frequencies at Γ are without the shift of the longitudinal modes.", "On a superlattice under 10 Å across the displacements may be off by 5% or more, since it has few of the long waves on which they rest.", "The sums over the modes are given whether or not the crystal survives to each temperature, and leave out anharmonicity, thermal expansion and the spins' part.", "An instability between the calculated wavevectors could be missed, as could a weak one to a uniform strain.", "The Debye temperature is that of a Debye spectrum with the same mean frequency, and can lie far from the usual one, which rests on the sound waves.", "The dispersion's lines are in the reciprocal axes of the conventional cell, and run from Γ up to the wave that doubles the primitive cell. A point with * is interpolated, which is least sure for the lowest branches, and can make a real mode imaginary. At ζ = 0 the longitudinal modes have their shift for that direction. On a superlattice under 10 Å across, a low mode with * can be off by half or more, as one was in our test of HfVGe.", "Wavevectors q are in the reciprocal axes of the conventional cell.", "The remaining notes are on the crystal's structure and ground state.", "In our tests on five chlorides and bromides, the gap in r²SCAN with a U was up to 1.5 eV too narrow. We have tested no fluoride, whose gap may be several eV too narrow.", "r²SCAN+U can choose the wrong magnetic order, or give one to a crystal that really has none."], "structure": {"cell": {"a": 4.897, "c": 13.543}, "sites": [["Ni", "3a", 0, 0, 0], ["Pd", "3b", 0, 0, 0.5], ["F", "18f", -0.0077, 0.3449, 0.751]], "relaxed_in": "r²SCAN+U (U = 2.4 eV on Ni)", "starting_structure": "a calculated one from the Materials Cloud three-dimensional crystals database, as copied in the data set Massive Atomic Diversity"}, "values": {"has_imaginary_modes": false, "highest_frequency_cm-1": 645, "optical_frequencies_at_gamma_cm-1": [159, 159, 205, 205, 214, 241, 241, 244, 265, 272, 296, 296, 366, 382, 382, 542, 542, 563, 577, 577, 577], "highest_longitudinal_frequency_at_gamma_cm-1": 642, "frequencies_at_zone_boundary_cm-1": {"q = (0, 1/2, 1)": [86, 88, 124, 130, 144, 188, 189, 201, 210, 246, 246, 262, 283, 285, 304, 366, 382, 392, 542, 551, 570, 578, 584, 594], "q = (0, 0, 3/2)": [112, 112, 121, 121, 154, 166, 190, 190, 221, 239, 239, 264, 336, 337, 338, 338, 342, 342, 559, 559, 563, 566, 566, 645], "q = (1/2, 0, 1/2)": [114, 119, 120, 126, 140, 144, 170, 205, 220, 235, 252, 279, 317, 317, 333, 338, 358, 361, 554, 558, 566, 567, 571, 636]}, "dispersion_cm-1": {"(ζ, 0, 0)": {"ζ = 0": [0, 0, 0, 159, 159, 205, 211, 214, 241, 244, 246, 265, 272, 296, 296, 366, 382, 393, 542, 542, 563, 577, 577, 638], "ζ = 3/8*": [76, 85, 117, 140, 143, 165, 195, 201, 220, 232, 261, 271, 286, 314, 336, 339, 366, 378, 550, 554, 564, 570, 580, 629], "ζ = 3/4*": [78, 111, 128, 135, 144, 167, 184, 209, 216, 230, 251, 271, 290, 324, 333, 345, 347, 383, 546, 553, 561, 570, 588, 628], "ζ = 9/8*": [77, 89, 124, 137, 144, 185, 193, 198, 224, 237, 243, 269, 299, 309, 337, 341, 364, 372, 547, 555, 563, 569, 578, 638], "ζ = 3/2": [86, 88, 124, 130, 144, 188, 189, 201, 210, 246, 246, 262, 283, 285, 304, 366, 382, 392, 542, 551, 570, 578, 584, 594]}, "(ζ, ζ, 0)": {"ζ = 0": [0, 0, 0, 159, 159, 205, 211, 214, 241, 244, 246, 265, 272, 296, 296, 366, 382, 393, 542, 542, 563, 577, 577, 638], "ζ = 1/6*": [47, 79, 91, 143, 151, 182, 204, 206, 216, 232, 261, 269, 276, 314, 326, 349, 366, 385, 546, 552, 565, 569, 582, 632], "ζ = 1/4*": [71, 113, 123, 134, 143, 154, 188, 201, 214, 241, 261, 274, 276, 324, 334, 340, 354, 384, 548, 554, 561, 569, 587, 625], "ζ = 1/3*": [93, 112, 121, 137, 143, 155, 184, 197, 211, 248, 258, 270, 280, 311, 316, 347, 373, 384, 547, 551, 559, 573, 590, 614], "ζ = 1/2": [86, 88, 124, 130, 144, 188, 189, 201, 210, 246, 246, 262, 283, 285, 304, 366, 382, 392, 542, 551, 570, 578, 584, 594]}, "(0, 0, ζ)": {"ζ = 0": [0, 0, 0, 159, 159, 205, 205, 232, 241, 241, 244, 265, 272, 296, 296, 376, 382, 382, 542, 542, 563, 577, 577, 642], "ζ = 3/8*": [33, 33, 45, 157, 157, 204, 204, 220, 239, 239, 246, 270, 274, 300, 300, 374, 379, 379, 544, 544, 563, 576, 576, 642], "ζ = 3/4*": [65, 65, 88, 148, 148, 200, 200, 203, 237, 237, 237, 268, 294, 311, 311, 366, 369, 369, 548, 548, 563, 574, 574, 644], "ζ = 9/8*": [93, 93, 126, 136, 136, 185, 193, 193, 226, 238, 238, 265, 316, 325, 325, 353, 355, 355, 554, 554, 563, 570, 570, 645], "ζ = 3/2": [112, 112, 121, 121, 154, 166, 190, 190, 221, 239, 239, 264, 336, 337, 338, 338, 342, 342, 559, 559, 563, 566, 566, 645]}}, "density_of_states": {"bin_width_cm-1": 40, "percent_of_modes": [0, 2, 7, 12, 8, 10, 11, 8, 8, 8, 0, 0, 0, 10, 11, 4, 0]}, "mean_frequency_cm-1": 315, "mean_frequency_by_element_cm-1": {"Ni": 230, "Pd": 279, "F": 336}, "debye_temperature_of_the_mean_frequency_K": 605, "widest_gap_cm-1": 149, "branch_groups": [{"branches": 18, "range_cm-1": [0, 393], "kinetic_energy_percent": {"F": 71, "Ni": 16, "Pd": 12}}, {"branches": 6, "range_cm-1": [542, 645], "kinetic_energy_percent": {"F": 86, "Pd": 13}}], "zero_point_energy_meV_per_atom": 58.7, "vibrational_free_energy_meV_per_atom": {"50 K": 58, "100 K": 57, "200 K": 47, "298 K": 29, "600 K": -64, "1000 K": -244}, "vibrational_entropy_J_per_K_mol_atoms": {"50 K": 1.2, "100 K": 5.2, "200 K": 13.9, "298 K": 21.3, "600 K": 36.8, "1000 K": 49.0}, "isochoric_heat_capacity_J_per_K_mol_atoms": {"50 K": 3.0, "100 K": 8.9, "200 K": 16.5, "298 K": 20.1, "600 K": 23.5, "1000 K": 24.4}, "isochoric_specific_heat_at_298_K_J_per_g_K": 0.577, "mean_on_site_force_constant_N_per_m": {"Ni": 220, "Pd": 742, "F": 157}, "rms_displacement_along_one_axis_at_298_K_Å": {"Ni": 0.078, "Pd": 0.069, "F": 0.101}, "rms_displacement_along_one_axis_at_0_K_Å": {"Ni": 0.04, "Pd": 0.032, "F": 0.06}, "rms_displacement_by_axis_at_298_K_Å": {"Ni": {"c": 0.075, "perpendicular to c": 0.079}, "Pd": {"c": 0.066, "perpendicular to c": 0.071}, "F": {"c": 0.106, "perpendicular to c": 0.099}}}, "ground_state": {"method": "r²SCAN+U", "program": "dft", "energy_above_hull_meV_per_atom": 0, "magnetic_order": "ferromagnetic"}, "notes_on_the_results": {"notes": ["The zone's boundary is listed only where a wave doubles the cell. The softest mode there has 43% of its kinetic energy on Pd, 34% on F and 24% on Ni.", "The forces are those of its calculated ferromagnetic order at 0 K."]}, "run_times": {"this_property": ["r²SCAN+U single point, 43 runs (spin-polarised): from 14 s (8 atoms, 288 k-points) to 51 s (16 atoms, 144 k-points) on 16 vCPUs, summing to 23 min.", "PBEsol+U single point, 2 runs (8 atoms, spin-polarised): 8 s (100 k-points) and 11 s (432 k-points) on 4 vCPUs (AMD EPYC).", "PBEsol+U relaxation (8 atoms, 100 k-points, spin-polarised, 6 steps): 10 s on 4 vCPUs (AMD EPYC).", "PBEsol+U single point with band energies, 3 runs (8 atoms, 432 k-points, spin-polarised): from 8 s (bands at 48 k-points) to 21 s (bands at 139 k-points) on 4 vCPUs (AMD EPYC), summing to 44 s.", "PBEsol+U DFPT permittivity and Born charges with their ground state (8 atoms, 196 k-points, 256-point k-mesh for the field's response in a reduced basis, 840-point k-mesh for the sum of the electric susceptibility, spin-polarised): 1.7 min on 16 vCPUs (AMD EPYC).", "phonopy, phonon spectrum and thermal properties from given force constants (8 atoms): 3 s on 4 vCPUs (AMD EPYC).", "phonopy, phonon density of states from given force constants (8 atoms): 2 s on 4 vCPUs (AMD EPYC).", "phonopy, phonon dispersion from given force constants (8 atoms): 1 s on 4 vCPUs (AMD EPYC).", "Together these used 6.7 vCPU-hours."]}}